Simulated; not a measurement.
{"formula": "Ni4InSe8", "space_group": "F-43m", "property": "band gap", "method": {"name": "HSE06, without phonons or spin–orbit coupling", "program": "dft", "known_error": "In our tests HSE06 and r²SCAN disagreed on which magnets are half-metals, as on Co₂MnSi and Co₂FeSi, and we have no test of one spin's gap against measurement."}, "notes": ["HSE06 exaggerates a metal's splitting of the spins, and can make a half-metal of one that really has no such gap, or no moments.", "The calculation keeps the crystal's symmetry, so it could miss a gap that needs orbitals or charges to order, or atoms to pair.", "The remaining notes are on the crystal's structure and ground state.", "Without a U, r²SCAN can turn an insulating sulfide or selenide with moments into a metal, as r²SCAN did GaV₄S₈ in our tests, though most such metals had no gap in HSE06 either.", "r²SCAN can give a metal moments that are too large, or that the real one lacks, and can choose the wrong order."], "values": {"band_gap_eV": 0.0, "gap_of_one_spin_eV": 1.43, "sizes_of_the_largest_moments_within_atomic_spheres_μB": {"Ni": 1.1, "Se": 0.22}}, "structure": {"cell": {"a": 10.349}, "sites": [["Ni", "16e", 0.3806, 0.3806, 0.3806], ["In", "4a", 0, 0, 0], ["Se", "16e", 0.1423, 0.1423, 0.1423], ["Se", "16e", 0.6115, 0.6115, 0.6115]], "relaxed_in": "r²SCAN", "starting_structure": "a calculated one from the Alexandria database"}, "ground_state": {"method": "r²SCAN", "program": "dft", "energy_above_hull_meV_per_atom": 73, "band_gap_eV": 0.0, "magnetic_order": "ferromagnetic"}, "notes_on_the_results": {"notes": ["It is a half-metal in HSE06: the minority spin has a gap of 1.43 eV, with the Fermi level about 0.6 eV above the gap's lower edge.", "In r²SCAN it isn't a half-metal."]}, "run_times": {"this_property": ["HSE06 single point with band energies (13 atoms, 4×4×4 k-mesh, bands at 2 k-points, spin-polarised): 4.5 min on 16 vCPUs (Intel Xeon).", "HSE06 single point with band energies (13 atoms, 4×4×4 k-mesh, bands at 2 k-points, spin-polarised): 99 s on 32 vCPUs (Intel Xeon).", "PBEsol+U single point, 6 runs (13 atoms, 2×2×2 k-mesh, spin-polarised): 10 to 24 s each on 4 vCPUs (Intel Xeon), summing to 1.7 min.", "PBEsol+U search for the lowest filling of the orbitals (13 atoms, 2×2×2 k-mesh, spin-polarised, light settings): 36 s on 4 vCPUs (Intel Xeon).", "Together these used 2.2 vCPU-hours."]}}